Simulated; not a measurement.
{"formula": "Ag6CuF8", "space_group": "C2/m", "property": "lattice thermal conductivity", "of": {"temperature_K": 300}, "method": {"name": "harmonic phonons by finite displacements in r²SCAN", "program": "Our DFT code for the forces and phonopy 4.13 for the interpolation, with our own scripts for the force constants and sums", "known_error": "In our tests of r²SCAN, 11 of 136 crystals with a measured structure had an imaginary mode, and in 7 crystals whose lowest mode was at 20i to 73i cm⁻¹, VASP's lay within 9 cm⁻¹ of it."}, "notes": ["Wavevectors q are in the reciprocal axes of the conventional cell. After ≡ comes the shortest equivalent one.", "The remaining notes are on the crystal's structure and ground state.", "r²SCAN can choose the wrong magnetic order, or give one to a crystal that really has none."], "caution": "Some of these results are doubtful; see the notes after them.", "values": {"conductivity_W_per_m_K": null}, "structure": {"cell": {"a": 6.791, "b": 12.342, "c": 5.088, "beta": 93.37}, "sites": [["Ag", "4i", 0.3993, 0, 0.7382], ["Ag", "8j", 0.193, 0.2044, 0.2527], ["Cu", "2a", 0, 0, 0], ["F", "4h", 0, 0.3383, 0.5], ["F", "4i", 0.2324, 0, 0.2216], ["F", "8j", 0.1309, 0.1261, 0.7903]], "relaxed_in": "r²SCAN", "starting_structure": "a calculated one from the Alexandria database"}, "ground_state": {"method": "r²SCAN", "program": "our DFT code", "energy_above_hull_meV_per_atom": 50, "magnetic_order": "ferromagnetic", "kind_of_order_is_decided_in_this_method": false}, "notes_on_the_results": {"notes": ["No conductivity was calculated, since the Boltzmann equation needs every phonon to be real.", "There are imaginary modes at 6 of the 6 wavevectors that were calculated. The lowest calculated mode is 125i cm⁻¹ at the zone-boundary point q = (1, 0, 0) ≡ (0, 1, 0). It has 90% of its kinetic energy on F. F moves furthest. So the crystal would distort at 0 K, unless zero-point motion prevents it. Heat can make such a structure stable, which harmonic phonons can't show.", "The remaining notes are on the crystal's structure and ground state.", "The crystal's relaxation began in space group P-31m with 15 atoms in the primitive cell, and didn't keep that symmetry.", "The magnetic order is undecided, since the lowest states are too close to rank with confidence.", "Without a U, the gap in r²SCAN of a compound with moments on an open d shell can be several times too narrow."]}, "run_times": {"this_property": ["Our DFT code, r²SCAN single point, 117 runs (spin-polarised): from 29 s (15 atoms, 256 k-points) to 4.6 min (30 atoms, 128 k-points) on 16 vCPUs (AMD EPYC), summing to 4.7 h.", "Our DFT code, PBEsol+U single point, 4 runs (15 atoms, spin-polarised): from 10 s (24 k-points, light settings) to 19 s (48 k-points) on 4 vCPUs (AMD EPYC), summing to 57 s.", "Our DFT code, PBEsol+U single point, 2 runs (15 atoms, 192 k-points, spin-polarised): 16 to 21 s each on 16 vCPUs (AMD EPYC).", "Our DFT code, PBEsol+U search for the lowest filling of the orbitals, 2 runs (15 atoms, 12 k-points, spin-polarised, light settings): 9 to 36 s each on 4 vCPUs (AMD EPYC).", "Our DFT code, PBEsol+U relaxation, 2 runs (15 atoms, spin-polarised): 13 s (96 k-points, 2 steps) and 67 s (192 k-points, 15 steps) on 16 vCPUs (AMD EPYC).", "Our DFT code, PBEsol+U single point with band energies, 2 runs (15 atoms, 192 k-points, spin-polarised): 16 s (bands at 15 k-points) and 30 s (bands at 189 k-points) on 16 vCPUs (AMD EPYC).", "phonopy, phonon spectrum and thermal properties from given force constants (15 atoms): 2 s on 4 vCPUs (AMD EPYC).", "phonopy, phonon density of states from given force constants (15 atoms): 2 s on 4 vCPUs (AMD EPYC).", "Together these used 77 vCPU-hours."]}}